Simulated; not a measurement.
{"property": "binding of a point defect to a dislocation", "host": "GaAs", "host_structure": "zinc-blende", "dislocation": "Lomer edge dislocation", "burgers_vector": "1/2⟨110⟩, 4.01 Å long", "line": "⟨110⟩", "glide_plane": "{001}", "core": "Ga core", "form": "5/7 ring (rings as seen along the line)", "defect": "interstitial O", "series": ["Interstitials at the Lomer edge dislocation (Ga core) in GaAs, by defect", "Interstitial O at the dislocations of GaAs, by dislocation"], "definition": "The defect's energy in the perfect crystal less that at its best place found at the core, each over the same cell without it, so that a positive value means attraction. The defect is defined by the atoms added and removed, and may take any shape. The main value has the Fermi level 47% of the way up each method's own gap, which is about as near to the middle as the clean cores stay neutral in HSE06, and on each side the charge that HSE06 makes stable there, among those found. The cores' own bands keep their filling.", "cell": "A periodic cell of 560 atoms, 16.0 Å long along the line, has two straight dislocations of opposite sign. Each lies 20 Å from the nearest other, and the cell was strained to cancel its mean stress, except along the line. The two cores are chemically unlike, and can carry opposite charges, which shifts each one's electrostatic potential. One dislocation takes the defect.", "method": "Plane-wave PAW DFT in our DFT code, at 0 K, with no vibrations or spin–orbit coupling. Every run has a cutoff of 330 eV (the middle of its fade, and below the program's default for many elements), with our DFT code's larger frozen core for As, and Gaussian smearing of 0.01 eV. r²SCAN relaxed the structures, at its own lattice. The values in HSE06 and a dielectric-dependent r²SCAN hybrid (8.6% exact exchange, which is 1/ε∞ in r²SCAN) are single points on those. Each supercell's energy follows our DFT code's search for lower electronic states, magnetic ones included. The reference is a perfect supercell of 576 atoms with the same length along the line. Forces are under 0.02 eV/Å, at the k-point (¼, ¼, ¼). Charged cells have Kumagai and Oba's correction, with r²SCAN's static permittivity (a mean of 13.7), and the two cells are aligned by the potential at the atoms farthest from the cores. A charge counts only where our own test finds its carriers bound to the defect, and not spread through the cell or along a core. A carrier that only a hybrid's own relaxation would trap is missed.", "search": "At the core the learned potential PET-MAD made 94 relaxations, from unlike hollows and other places and from random leaps. At each charge of the main search another learned potential relaxed 74 starts. In 80 more in all, the interstitial had changed places with a near atom. DFT relaxed 15 structures: the lowest of those, and at other charges its own lowest and some with a bond opened. The perfect crystal was searched likewise, with 6 in DFT.", "known_errors": "This kind of calculation missed its small check against measurements. In Si, r²SCAN binds neutral O 44% and neutral B 90% more strongly than measured, and neutral Au 53% more weakly, though measurements average over sites. A weaker check of sites, mostly against images of nitride alloys, passed with 9 of 10: in eight cases in GaN, AlN and diamond (four from one experiment) r²SCAN puts the solute on the observed side of the core, as its size alone would, and in GaN it picks the dislocation that gathers more Al, but not the one that gathers more Mg. Binding energies in other hosts, and the charge levels, are unchecked. In 15 repeats, a cell with 1.8 times the atoms changed r²SCAN's binding by 0.025 eV (3%) on average, and by up to 0.08 eV (20%) for a charged dopant in GaAs. In 5, a longer line changed it by 0.016 eV (1%) on average. In 29 random cases, two searches from different seeds, one twice as wide and neither with exchanges of atoms, gave main values within 0.05 eV in 25. For a vacancy and an interstitial in SiC they differed by 0.6 and 0.7 eV (19 and 66%). In 6 cases the energy at some charge differed by over 0.1 eV, so the other charges and the levels are less sure. On 67 bindings in 14 semiconductors, r²SCAN in VASP differed by 0.024 eV (2%) on average, and at most by 0.18 eV (43%), for Cu in InP. That leaves out five in which VASP ended in another spin state, and those in which it gave no value. In 58 tests of r²SCAN, PBEsol and RPBE on small cells, these settings gave forces within 0.5% of those at 600 eV with the default cores.", "doubts": ["Some of these results are doubtful; see the notes after them."], "charge": {"at_the_core": 0, "in_the_perfect_crystal": 0}, "binding_energy_eV": {"r²SCAN": 1.63, "HSE06": 1.59, "dielectric-dependent r²SCAN hybrid": 1.66}, "by_charge": {"+2": {"r²SCAN at the core": "3 Ga at 1.90–2.00 Å, 0.0 μB, but not stable while the clean core is neutral, so the core itself may hold these carriers", "r²SCAN in the perfect crystal": "leaves holes in a band"}, "+1": {"r²SCAN at the core": "3 Ga at 1.87–1.98 Å, 1.0 μB, but not stable while the clean core is neutral, so the core itself may hold these carriers", "r²SCAN in the perfect crystal": "not calculated"}, "0": {"r²SCAN at the core": "2 Ga at 1.80 Å, 0.0 μB", "r²SCAN in the perfect crystal": "1 As + 1 Ga at 1.75–1.81 Å, 0.0 μB", "binding_eV": {"r²SCAN": 1.63, "HSE06": 1.59}}, "−2": {"r²SCAN at the core": "leaves electrons in a band", "r²SCAN in the perfect crystal": "4 Ga at 2.05–2.06 Å, 0.0 μB"}}, "charge_levels": {"about": "Transitions between the charges that count, in eV above the perfect crystal's valence edge, so with no shallow, hydrogen-like ones. HSE06 has only the charges that r²SCAN makes stable in or near its gap, at the core or in the crystal. The core's are given only within the window in which the clean core stays neutral, as judged by the clean array's bands and by opening a bond to trap two carriers.", "r²SCAN": {"crystal's_gap": 0.96, "in_the_perfect_crystal": "none found", "window": [0.24, 0.37], "at_the_core": "none found", "binding_eV_with_the_Fermi_level_at_the_window's_ends": [1.63, 1.63]}, "HSE06": {"crystal's_gap": 1.36, "in_the_perfect_crystal": {"0/−2": 1.26}, "window": [0.28, 0.69], "at_the_core": "none found", "binding_eV_with_the_Fermi_level_at_the_window's_ends": [1.59, 1.59]}}, "structures_in_r²SCAN": {"about": "Of the main states. Atoms are given in Å from the guest, with z along the line, and at the core y normal to {001}. The crystal's nearest neighbours are 2.45 Å apart. An interstitial's clean site is the six nearest atoms of the clean cell. A Löwdin charge depends on its basis, and suits only a comparison of the two places.", "clean_core": {"period_ang": 4.01, "in_8.02_ang_of_line": {"rings_of_3_4_5_or_7_atoms": {"5": 4, "7": 4}, "atoms_without_their_four_usual_neighbours": {"Ga bonded to 3 As and 1 Ga": 4}}, "shortest_and_longest_bonds_ang": {"Ga–As": [2.37, 2.71], "Ga–Ga": [2.43, 2.44]}, "least_and_greatest_bond_angle_deg": [98, 133]}, "at_the_core": {"ang_from_the_core's_middle": 0.7, "side": "the extra half-plane's (compressed)", "clean_site's_Voronoi_volume_percent_over_the_crystal's": -0.5, "nearest_atoms": "2 Ga at 1.80 Å", "host_atoms_that_moved_over_0.3_bonds": 0, "Lowdin_charge_e": -0.74, "moment_added_to_the_cell_muB": 0.0, "atoms": ["O 0.00 0.00 0.00", "Ga -1.55 -0.90 0.00", "Ga 1.55 -0.90 0.00", "As -3.11 0.90 0.00", "As 3.11 0.90 0.00", "As -1.83 -2.21 -2.02", "As 1.83 -2.21 -2.02", "As 1.83 -2.21 2.03", "As -1.83 -2.21 2.03", "Ga -2.45 2.21 -1.99", "Ga 2.46 2.21 -2.00", "Ga 2.46 2.21 2.00", "Ga -2.46 2.21 2.00", "As 0.00 3.39 -1.99", "As 0.00 3.39 2.00", "Ga 0.00 -3.71 -1.97", "Ga 0.00 -3.71 1.98", "Ga -1.22 -0.92 -4.01", "Ga 1.22 -0.92 -4.01", "Ga -1.22 -0.92 4.02", "Ga 1.22 -0.92 4.02"]}, "in_the_perfect_crystal": {"nearest_atoms": "1 As + 1 Ga at 1.75–1.81 Å", "host_atoms_that_moved_over_0.3_bonds": 0, "Lowdin_charge_e": -0.73, "moment_added_to_the_cell_muB": 0.0, "relaxation_volume_from_the_cell's_pressure_ang3": 13.2, "atoms": ["O 0.00 0.00 0.00", "As 1.16 -0.89 -0.96", "Ga -0.40 0.22 1.75", "Ga -0.15 0.04 -2.79", "As -0.24 2.64 1.59", "As -2.62 -0.75 1.58", "Ga 3.38 0.07 -0.59", "Ga 0.99 -3.29 -0.58", "As -0.18 2.48 -2.53", "Ga -1.33 3.30 -0.50", "As -2.46 -0.75 -2.53", "Ga -3.62 0.07 -0.51", "As 0.98 -0.76 3.47", "As 3.26 2.51 -0.53", "Ga 2.11 3.34 1.49", "As -1.35 -4.01 -0.53", "Ga -2.51 -3.20 1.49"]}}, "notes_on_the_results": {"doubts": ["In r²SCAN the clean cell would itself take up charge at that Fermi level, so the neutral line isn't the true reference there.", "So whatever happens over about 5 Å from a core may owe more to the cell than to a lone dislocation."]}, "run_times": ["r²SCAN relaxation of the host alone in the dipole's cell, with a search for lower electronic states, in our DFT code (560 atoms): 49 s on one H200.", "a search of a defect's sites and shapes, with the learned potential PET-MAD, 2 runs (560 to 576 atoms): 313 to 366 s each on 16 vCPUs (AMD EPYC).", "r²SCAN relaxation of the defect in the dipole's cell, with a search for lower electronic states, in our DFT code, 15 runs (561 atoms): 46 to 166 s each on one H100.", "relaxations with a learned potential, and not DFT, 11 runs (561 to 577 atoms): 6 to 22 s each on one shared H100.", "r²SCAN relaxation of the host after the guest has left, in the dipole's cell, with a search for lower electronic states, in our DFT code, 2 runs (560 atoms): 62 to 69 s each on one H100.", "HSE06 single point of the defect in the dipole's cell, with a search for lower electronic states, in our DFT code, 2 runs (561 atoms): 101 to 102 s each on one H100.", "HSE06 single point of the host alone in the dipole's cell, with a search for lower electronic states, in our DFT code (560 atoms): 83 s on one H200.", "r²SCAN relaxation of carriers that the clean core traps, in the dipole's cell, with a search for lower electronic states, in our DFT code, 2 runs (560 atoms): 45 to 52 s each on one H200.", "HSE06 single point of carriers that the clean core traps, in the dipole's cell, with a search for lower electronic states, in our DFT code (560 atoms): 82 s on one H200.", "dielectric-dependent r²SCAN hybrid single point of the defect in the dipole's cell, with a search for lower electronic states, in our DFT code (561 atoms): 130 s on one H100.", "dielectric-dependent r²SCAN hybrid single point of the host alone in the dipole's cell, with a search for lower electronic states, in our DFT code (560 atoms): 116 s on one H200.", "r²SCAN relaxation of the host alone in the perfect supercell, with a search for lower electronic states, in our DFT code (576 atoms): 41 s on one H100.", "r²SCAN relaxation of the defect in the perfect supercell, with a search for lower electronic states, in our DFT code, 6 runs (577 atoms): 47 to 52 s each on one H100.", "HSE06 single point of the defect in the perfect supercell, with a search for lower electronic states, in our DFT code, 2 runs (577 atoms): 106 to 123 s each on one H100.", "HSE06 single point of the host alone in the perfect supercell, with a search for lower electronic states, in our DFT code (576 atoms): 87 s on one H200.", "dielectric-dependent r²SCAN hybrid single point of the defect in the perfect supercell, with a search for lower electronic states, in our DFT code (577 atoms): 141 s on one H100.", "dielectric-dependent r²SCAN hybrid single point of the host alone in the perfect supercell, with a search for lower electronic states, in our DFT code (576 atoms): 114 s on one H200."]}